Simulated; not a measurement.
{"material": "amorphous SiO₂/largely crystalline HfO₂ with an oxide layer of 75% Mg and 25% Sc", "family": "dipole layers between amorphous silica and largely crystalline hafnia", "design": {"dopant": "Mg", "codopant": "Sc", "share": 25}, "added_cations_1e14_per_cm2": {"Mg": 5.44, "Sc": 1.81}, "method": "Learned potentials made this structure. NEP89 quenched the two films, and PET-MAD relaxed them, and then, with every mass set to 25 u, melted the middle of the stack at 5000 K, held it at 3200 K for 4.5 ps, cooled it to 1400 K in 9 ps and then to 100 K, and relaxed it. r²SCAN at 500 eV (PAW, Γ point, dipole correction) then relaxed it for up to 12 steps, towards 0.12 eV/Å. Atoms tagged 0 stayed where the potentials put them, and those tagged 2 moved as one body. The undoped stacks' and crystalline oxides' values were calculated beforehand in the DFT code, with the same PAW files. A threshold shift is the vacuum step of a blank, which is the same stack with a layer of HfO₂, less this stack's.", "check_against_measurements": "This method missed its check: for six elements, differences between mean shifts were 0.32 V off, where 0.25 was allowed and predicting no change gives 0.44. That supports a large change's direction, and not its size. The other quantities are unchecked. Measured with Sc alone, in other stacks: −0.05 V for a whole film of its oxide, with fixed charge taken out (Adachi et al., ECS Transactions 11(4), 157, 2007).", "limits": "There is no silicon channel, gate metal or fixed charge, and the layer was put at the interface by hand. The potentials have no explicit long-range electrostatics. PET-MAD's energies favour large dipoles more than r²SCAN's do, so it probably exaggerates differences between layers. The slab's free faces can set its gap. The melt's height is fixed by an assumed volume for each oxide, which the added thickness mostly repeats.", "note": "This is one small glass. Its step scatters from glass to glass by 0.6 to 1.2 V, depending on the layer, so only the mean of many is a prediction. A state's shares are as the DFT code divides it among the atoms, and another division would give other shares.", "zero_of_the_shifts": "The blank only adds HfO₂ to HfO₂, which should shift nothing, yet its vacuum step lies 0.26 ± 0.05 V from that of the stack with no layer, for an unknown cause. So the zero of these shifts is unsure by about that much, and those from the blank were mostly more negative than the measured ones.", "threshold_shift_of_all_cells_V": {"mean": -0.385, "standard_error": 0.079, "cells": 128, "mean_from_the_stack_with_no_layer": -0.121}, "r2SCAN": {"vacuum_step_hafnia_less_silica_eV": -2.257, "slab_gap_eV": 3.527, "highest_filled_state_shares": {"O": 0.95, "Si": 0.03, "Hf": 0.0, "Sc": 0.0, "Mg": 0.02}, "lowest_empty_state_shares": {"O": 0.4, "Si": 0.0, "Hf": 0.6, "Sc": 0.0, "Mg": 0.0}, "threshold_shift_V": 0.834, "largest_force_left_eV_per_angstrom": 0.116, "dopants": {"Mg": {"effective_coordination_number": 4.34, "oxygen_bond_angstrom": 2.048, "share_of_its_oxygens_on_Si": 0.53, "share_of_its_oxygens_on_Hf": 0.58}, "Sc": {"effective_coordination_number": 4.11, "oxygen_bond_angstrom": 2.018, "share_of_its_oxygens_on_Si": 0.38, "share_of_its_oxygens_on_Hf": 0.62}}, "Si_O_Si_bridges": 42, "oxygens_on_one_Si": 12, "O_O_bonds": 0}, "structure_from_the_learned_potentials": {"cell_angstrom": [10.5, 10.5, 28.0], "elements": "O O Si O O O O O O Si Si O Si Si Si O O O Si O O O Si O O O Si Si O O Si O O O Si O Si O O Si O O O O O Si O Si O Si Si O O Si Si Si O O O O O Si O O O O Si Si O O O O Hf Hf O Hf O O Hf O Hf O O Hf Hf O Hf O Hf O O O O O O Hf O O O O O Hf O Hf O O Hf Hf O O Hf O O O O O O O O O Hf O O O O Hf O O Hf Hf Hf O O Hf O Hf Hf O O O O O Hf O O O O O O O Sc Mg Mg Sc Mg Mg Mg O O O Mg", "tags": "10000100011111010100010000011110100100011101110110011100100100010010101011121212111122212122221111112211112121212221212212112212111122222222112211111111111111111", "positions_angstrom": [[5.1, 4.495, 10.158], [2.27, 1.735, 8.403], [4.449, 5.534, 6.206], [8.019, 7.15, 5.213], [8.524, 3.012, 6.437], [10.486, 5.029, 10.572], [5.318, 6.712, 5.465], [0.569, 9.319, 8.653], [6.514, 10.289, 7.703], [3.112, 0.817, 9.522], [0.408, 7.462, 12.205], [5.715, 8.803, 9.717], [1.768, 2.454, 11.592], [2.71, 9.623, 12.903], [6.81, 8.898, 8.521], [8.2, 1.18, 12.796], [5.598, 1.404, 5.84], [8.328, 9.03, 9.137], [6.651, 0.181, 6.105], [6.735, 7.722, 7.411], [9.37, 0.597, 7.857], [6.018, 0.256, 14.301], [8.494, 4.187, 7.55], [1.124, 5.967, 8.329], [9.398, 8.479, 6.904], [2.342, 7.92, 7.182], [1.857, 1.486, 6.815], [9.803, 3.579, 10.197], [4.674, 0.77, 10.065], [1.092, 6.272, 13.104], [7.839, 2.778, 12.544], [7.057, 4.287, 8.25], [3.132, 3.375, 11.528], [2.818, 5.676, 6.112], [5.484, 4.293, 8.595], [4.472, 5.533, 12.58], [4.62, 2.615, 6.338], [8.17, 0.663, 5.668], [8.886, 5.684, 7.134], [5.14, 9.882, 10.831], [5.151, 8.2, 16.843], [6.481, 5.601, 14.59], [1.88, 10.378, 6.584], [0.772, 7.383, 10.618], [0.506, 2.597, 10.571], [1.196, 5.973, 9.959], [4.791, 5.529, 7.801], [3.883, 4.782, 11.225], [3.84, 9.388, 11.722], [1.972, 9.331, 7.817], [1.638, 6.504, 6.862], [8.46, 3.258, 11.048], [2.327, 0.635, 13.275], [5.074, 6.252, 13.955], [9.27, 1.555, 6.533], [6.573, 7.714, 5.791], [5.837, 7.702, 13.706], [0.367, 1.914, 6.256], [4.869, 4.063, 5.606], [6.413, 10.063, 11.805], [4.868, 2.918, 7.94], [9.285, 6.987, 6.252], [3.149, 9.836, 8.809], [6.27, 2.9, 12.812], [9.59, 3.572, 8.578], [6.321, 9.27, 5.318], [7.173, 10.487, 13.171], [9.541, 9.507, 8.16], [2.282, 1.054, 10.881], [3.066, 2.214, 6.018], [2.713, 5.636, 10.449], [0.346, 6.641, 5.86], [5.139, 4.309, 18.765], [8.672, 4.252, 18.676], [3.521, 3.14, 18.485], [3.312, 0.652, 21.25], [6.817, 0.333, 19.093], [8.562, 9.744, 20.771], [5.078, 9.577, 18.56], [6.81, 7.339, 22.784], [10.377, 1.648, 17.391], [6.387, 2.813, 15.848], [8.361, 5.479, 17.132], [6.986, 1.652, 17.261], [10.311, 5.9, 21.261], [3.308, 4.526, 22.735], [8.565, 3.235, 22.357], [5.185, 5.548, 17.189], [5.063, 8.487, 22.355], [6.926, 8.323, 18.699], [1.563, 7.016, 20.969], [5.06, 1.77, 20.964], [5.062, 7.018, 20.966], [3.309, 9.776, 22.718], [8.162, 9.35, 13.86], [8.599, 9.491, 18.713], [0.367, 8.254, 15.478], [10.452, 1.031, 15.382], [9.277, 5.832, 14.774], [10.252, 8.403, 18.294], [10.31, 7.338, 22.784], [3.312, 5.899, 21.261], [8.064, 7.88, 16.052], [1.487, 4.442, 18.525], [3.383, 0.289, 19.125], [10.413, 3.111, 18.89], [6.811, 5.902, 21.258], [3.226, 1.569, 17.29], [10.315, 2.085, 22.778], [6.743, 3.078, 18.693], [8.562, 8.49, 22.356], [5.099, 0.548, 17.176], [8.567, 4.494, 20.778], [1.566, 1.77, 20.959], [1.557, 9.742, 20.771], [8.727, 2.814, 17.07], [6.814, 9.782, 22.727], [3.107, 8.322, 18.319], [5.067, 9.743, 20.772], [10.316, 4.528, 22.735], [1.469, 9.428, 18.693], [3.312, 2.082, 22.784], [6.822, 5.654, 19.17], [1.466, 2.877, 16.925], [5.057, 4.492, 20.778], [5.061, 3.235, 22.359], [8.565, 0.155, 17.041], [6.812, 4.529, 22.729], [3.499, 6.685, 17.142], [6.823, 6.844, 17.337], [7.988, 7.199, 14.059], [3.331, 5.639, 19.049], [8.56, 7.019, 20.967], [10.314, 0.651, 21.251], [6.812, 2.088, 22.78], [1.562, 8.486, 22.355], [6.812, 0.653, 21.252], [3.314, 7.336, 22.787], [10.311, 9.78, 22.726], [8.563, 1.77, 20.964], [10.319, 5.574, 19.106], [10.264, 0.384, 19.119], [1.564, 3.234, 22.357], [1.562, 4.49, 20.776], [1.619, 0.279, 17.251], [3.794, 6.43, 15.028], [1.634, 5.87, 17.008], [1.279, 8.795, 12.686], [1.119, 2.996, 13.032], [8.732, 3.617, 13.604], [1.625, 1.844, 14.584], [1.923, 7.469, 14.457], [5.077, 9.114, 14.92], [9.59, 9.698, 15.317], [7.837, 4.226, 15.269], [10.025, 6.735, 16.491], [5.307, 2.14, 14.346], [9.318, 7.406, 12.509], [3.25, 8.948, 14.282], [3.528, 1.987, 15.379], [10.335, 4.742, 13.404]]}, "structure_after_r2SCAN": {"cell_angstrom": [10.5, 10.5, 28.0], "elements": "O O Si O O O O O O Si Si O Si Si Si O O O Si O O O Si O O O Si Si O O Si O O O Si O Si O O Si O O O O O Si O Si O Si Si O O Si Si Si O O O O O Si O O O O Si Si O O O O Hf Hf O Hf O O Hf O Hf O O Hf Hf O Hf O Hf O O O O O O Hf O O O O O Hf O Hf O O Hf Hf O O Hf O O O O O O O O O Hf O O O O Hf O O Hf Hf Hf O O Hf O Hf Hf O O O O O Hf O O O O O O O Sc Mg Mg Sc Mg Mg Mg O O O Mg", "tags": "10000100011111010100010000011110100100011101110110011100100100010010101011121212111122212122221111112211112121212221212212112212111122222222112211111111111111111", "positions_angstrom": [[5.196, 4.483, 10.155], [2.27, 1.735, 8.403], [4.449, 5.534, 6.206], [8.019, 7.15, 5.213], [8.524, 3.012, 6.437], [10.525, 5.09, 10.597], [5.318, 6.712, 5.465], [0.569, 9.319, 8.653], [6.514, 10.289, 7.703], [3.123, 0.809, 9.495], [0.595, 7.551, 12.115], [5.714, 8.795, 9.705], [1.876, 2.448, 11.519], [2.837, 9.698, 12.868], [6.81, 8.898, 8.521], [8.399, 1.132, 12.666], [5.598, 1.404, 5.84], [8.327, 9.03, 9.14], [6.651, 0.181, 6.105], [6.735, 7.722, 7.411], [9.37, 0.597, 7.857], [6.263, 0.25, 14.236], [8.494, 4.187, 7.55], [1.124, 5.967, 8.329], [9.398, 8.479, 6.904], [2.342, 7.92, 7.182], [1.857, 1.486, 6.815], [9.9, 3.619, 10.154], [4.689, 0.798, 10.029], [1.293, 6.338, 12.96], [8.036, 2.733, 12.459], [7.057, 4.287, 8.25], [3.299, 3.272, 11.471], [2.818, 5.676, 6.112], [5.484, 4.293, 8.595], [4.597, 5.486, 12.484], [4.62, 2.615, 6.338], [8.17, 0.663, 5.668], [8.886, 5.684, 7.134], [5.189, 9.918, 10.779], [5.408, 7.973, 16.608], [6.659, 5.594, 14.453], [1.88, 10.378, 6.584], [0.993, 7.435, 10.545], [0.658, 2.699, 10.473], [1.276, 5.974, 9.94], [4.791, 5.529, 7.801], [3.963, 4.72, 11.176], [3.925, 9.399, 11.68], [1.972, 9.331, 7.817], [1.638, 6.504, 6.862], [8.571, 3.241, 10.975], [2.542, 0.725, 13.222], [5.254, 6.228, 13.794], [9.27, 1.555, 6.533], [6.573, 7.714, 5.791], [5.983, 7.683, 13.529], [0.367, 1.914, 6.256], [4.869, 4.063, 5.606], [6.49, 10.135, 11.711], [4.868, 2.918, 7.94], [9.285, 6.987, 6.252], [3.149, 9.836, 8.809], [6.482, 2.901, 12.756], [9.59, 3.572, 8.578], [6.321, 9.27, 5.318], [7.343, 10.47, 13.041], [9.541, 9.507, 8.16], [2.267, 0.997, 10.848], [3.066, 2.214, 6.018], [2.76, 5.52, 10.41], [0.346, 6.641, 5.86], [5.436, 3.997, 18.419], [8.93, 3.989, 18.353], [3.785, 2.864, 18.234], [3.594, 0.343, 20.914], [7.105, 0.056, 18.732], [8.843, 9.435, 20.435], [5.352, 9.316, 18.261], [7.092, 7.03, 22.448], [10.626, 1.405, 17.135], [6.555, 2.774, 15.749], [8.598, 5.238, 16.811], [7.246, 1.412, 16.932], [10.593, 5.591, 20.925], [3.589, 4.216, 22.398], [8.847, 2.926, 22.021], [5.417, 5.306, 16.904], [5.345, 8.178, 22.019], [7.185, 8.032, 18.461], [1.845, 6.707, 20.632], [5.342, 1.461, 20.628], [5.344, 6.709, 20.63], [3.591, 9.467, 22.382], [8.312, 9.306, 13.698], [8.844, 9.206, 18.347], [0.63, 8.17, 15.332], [10.746, 0.961, 15.101], [9.457, 5.825, 14.494], [10.498, 8.095, 18.032], [10.592, 7.029, 22.448], [3.594, 5.59, 20.925], [8.294, 7.738, 15.882], [1.749, 4.177, 18.216], [3.67, 0.016, 18.815], [10.672, 2.836, 18.616], [7.092, 5.593, 20.922], [3.502, 1.316, 17.039], [10.597, 1.776, 22.441], [7.028, 2.758, 18.45], [8.844, 8.18, 22.02], [5.349, 0.279, 16.852], [8.848, 4.185, 20.442], [1.848, 1.46, 20.623], [1.839, 9.432, 20.434], [8.978, 2.562, 16.791], [7.096, 9.472, 22.391], [3.343, 8.074, 18.056], [5.349, 9.433, 20.436], [10.598, 4.219, 22.399], [1.693, 9.161, 18.362], [3.593, 1.773, 22.448], [7.096, 5.352, 18.839], [1.714, 2.673, 16.651], [5.339, 4.183, 20.442], [5.343, 2.926, 22.023], [8.892, -0.066, 16.698], [7.094, 4.219, 22.393], [3.732, 6.441, 16.927], [7.049, 6.6, 17.054], [8.152, 7.182, 13.868], [3.598, 5.351, 18.755], [8.842, 6.71, 20.63], [10.595, 0.341, 20.915], [7.093, 1.779, 22.444], [1.844, 8.176, 22.019], [7.093, 0.344, 20.916], [3.596, 7.027, 22.451], [10.593, 9.47, 22.39], [8.845, 1.46, 20.628], [10.576, 5.298, 18.774], [10.517, 0.082, 18.802], [1.846, 2.925, 22.021], [1.844, 4.181, 20.44], [1.87, 0.063, 16.971], [3.966, 6.37, 14.84], [1.893, 5.624, 16.726], [1.367, 8.927, 12.641], [1.254, 3.073, 12.924], [8.974, 3.54, 13.494], [1.859, 2.0, 14.493], [2.185, 7.411, 14.337], [5.266, 9.099, 14.794], [9.954, 9.657, 14.924], [8.016, 4.171, 15.062], [10.218, 6.634, 16.244], [5.499, 2.122, 14.213], [9.504, 7.479, 12.36], [3.412, 8.972, 14.208], [3.804, 1.958, 15.214], [10.506, 4.772, 13.138]]}, "run_times": ["melt and quench of 2 cells with the learned potential PET-MAD, 64 runs (161 atoms): 1,972 to 5,791 s each on 4 vCPUs (AMD EPYC, Intel Xeon).", "r²SCAN relaxation, 128 runs (161 atoms): 85 to 767 s each on 16 vCPUs (AMD EPYC, Intel Xeon).", "HSE06 single point, 4 runs (161 atoms): 411 to 1,130 s each on 16 vCPUs (AMD EPYC, Intel Xeon)."]}